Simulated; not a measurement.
{"formula": "Cs3CrBr6", "space_group": "P2_1/c", "property": "band gap", "method": {"name": "HSE06, without phonons or spin–orbit coupling", "program": "dft", "known_error": "In our tests on 44 magnetic insulators of 3d metals, HSE06 missed the measured gap, mostly an edge of absorption, by 0.7 eV on average, and was usually too wide."}, "notes": ["HSE06's band edges were sought on its k-mesh, at points where the ground state's bands lie at or near their edges, and where its own levels pointed to a narrower gap. So a place that symmetry doesn't fix is usually taken from those bands, and is only rough.", "Excitations within a partly filled d shell can absorb light far below this gap.", "Coordinates of k are in the reciprocal axes of the conventional cell.", "The remaining notes are on the crystal's structure and ground state.", "r²SCAN+U+rVV10 can choose the wrong magnetic order, or give one to a crystal that really has none."], "caution": "The crystal's structure or ground state is in some doubt; see the notes after the results.", "structure": {"cell": {"a": 7.781, "b": 8.489, "c": 14.015, "beta": 123.82}, "sites": [["Cs", "2a", 0, 0, 0], ["Cs", "4e", 0.2817, 0.0691, 0.7542], ["Cr", "2d", 0.5, 0, 0.5], ["Br", "4e", 0.2217, 0.0164, 0.2882], ["Br", "4e", 0.2548, 0.6525, 0.0301], ["Br", "4e", 0.3816, 0.2423, 0.0362]], "relaxed_in": "r²SCAN+U+rVV10 (U = 1 eV on Cr)", "starting_structure": "a calculated one from the Alexandria database"}, "values": {"band_gap_eV": 3.3, "gap_type": "indirect", "valence_top_at": "zone-boundary point k = (0, 0.5, 0.5)", "conduction_bottom_at": "zone-boundary point k = (0.5, 0.5, −0.5)", "least_direct_gap_eV": 3.36, "least_direct_gap_at": "near k = (0.3, 0.33, −0.3)", "sizes_of_the_largest_moments_within_atomic_spheres_μB": {"Cr": 2.93}}, "ground_state": {"method": "r²SCAN+U+rVV10", "program": "dft", "energy_above_hull_meV_per_atom": 56, "band_gap_eV": 2.39, "magnetic_order": "antiferromagnetic", "kind_of_order_is_decided_in_this_method": false}, "notes_on_the_results": {"notes": ["The remaining notes are on the crystal's structure and ground state.", "The magnetic order is undecided, since the lowest states are too close to rank with confidence. The spins lie 7.8 Å or more apart and hardly couple, so they would be paramagnetic at all but the lowest temperatures."]}, "run_times": {"this_property": ["HSE06 single point with band energies (20 atoms, 12 k-points, bands at 8 k-points, spin-polarised): 69 s on 32 vCPUs (Intel Xeon)."]}}